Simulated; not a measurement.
{"formula": "C18H20N4O8", "space_group": "P-1", "property": "spin–orbit splittings at the band edges", "method": {"name": "r²SCAN with spin–orbit coupling", "program": "dft", "known_error": "In our tests on 11 semiconductors with no atom heavier than tellurium, r²SCAN's split-off energies were typically 5% under the measured ones (in Carrier and Wei, arXiv:cond-mat/0403409), while its gaps are usually too narrow, and its spin splittings have had only one test against measurement (Sakano et al., arXiv:1205.3005)."}, "notes": ["The bands, and so the gap, were made self-consistent with spin–orbit coupling, with no atom moved.", "The crystal has an inversion, which with time reversal keeps every level twofold, so no band's spins are split.", "Coordinates of k are in the reciprocal axes of the conventional cell.", "The remaining notes are on the crystal's structure and ground state.", "In a crystal of molecules, the gap in r²SCAN+rVV10 was typically 35 to 45% narrower than by G₀W₀ in our tests."], "values": {"r²SCAN_gap_without_the_coupling_eV": 2.22, "r²SCAN_gap_with_the_coupling_eV": 2.22, "valence_top_at": "near k = (0.25, 0.11, 0.06)", "conduction_bottom_at": "near k = (0, 0.36, 0.01)", "valence_spin_splitting_meV": 0, "valence_spin_splitting_coefficient_α_eV_Å": 0, "conduction_spin_splitting_meV": 0, "conduction_spin_splitting_coefficient_α_eV_Å": 0}, "structure": {"cell": {"a": 3.592, "b": 9.608, "c": 13.049, "alpha": 93.01, "beta": 91.54, "gamma": 90.35}, "sites": [["C", "2i", -0.012, 0.1907, 0.2275], ["C", "2i", 0.0778, 0.0556, 0.1889], ["C", "2i", 0.1334, 0.0363, 0.6566], ["C", "2i", 0.1578, 0.792, 0.677], ["C", "2i", 0.2161, 0.9064, 0.6161], ["C", "2i", 0.3107, 0.5804, 0.3782], ["C", "2i", 0.3263, 0.668, 0.0715], ["C", "2i", 0.3936, 0.4813, 0.4589], ["C", "2i", 0.4399, 0.5215, 0.046], ["H", "2i", 0.0345, 0.2776, 0.1798], ["H", "2i", 0.0671, 0.8476, 0.2181], ["H", "2i", 0.1745, 0.1318, 0.6181], ["H", "2i", 0.2279, 0.6878, 0.6488], ["H", "2i", 0.1554, 0.5891, 0.2353], ["H", "2i", 0.2756, 0.9302, 0.0694], ["H", "2i", 0.3262, 0.8923, 0.5399], ["H", "2i", 0.2849, 0.3758, 0.4488], ["H", "2i", 0.2953, 0.1124, 0.0565], ["H", "2i", 0.4177, 0.4477, 0.1059], ["O", "2i", 0.163, 0.6901, 0.1568], ["O", "2i", 0.166, 0.5184, 0.2938], ["O", "2i", 0.3744, 0.7054, 0.3899], ["O", "2i", 0.3856, 0.7611, 0.0107], ["N", "2i", 0.0055, 0.9471, 0.2482], ["N", "2i", 0.2314, 0.0301, 0.0987]], "relaxed_in": "r²SCAN+rVV10", "starting_structure": "a measured one from the Crystallography Open Database"}, "ground_state": {"method": "r²SCAN+rVV10", "program": "dft", "energy_above_hull_meV_per_atom": 185, "magnetic_order": "none"}, "notes_on_the_results": {"notes": ["Without the coupling, neither edge is a threefold level that lies clear of the other bands, so no split-off energy is given.", "The remaining notes are on the crystal's structure and ground state.", "Its volume ends 8% smaller than in the measured structure from which it began. The calculation leaves out thermal and zero-point expansion."]}, "run_times": {"this_property": ["r²SCAN single point, 2 runs (50 atoms): 10 s (24 k-points) and 28 s (96 k-points) on 16 vCPUs.", "r²SCAN single point with band energies, 3 runs (50 atoms, 24 k-points): from 29 s (bands at 15 k-points) to 33 s (bands at 122 k-points) on 16 vCPUs (Intel Xeon), summing to 92 s.", "r²SCAN+SOC single point with band energies (50 atoms, 24 k-points, with a search for the band edges over many further k-points): 36 s on 16 vCPUs (AMD EPYC).", "Together these used 44 vCPU-minutes."]}}